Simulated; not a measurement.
{"formula": "Cs2KAs", "space_group": "P6_3/mmc", "property": "phonon spectrum", "method": {"name": "harmonic phonons by finite displacements in r²SCAN+rVV10", "program": "The DFT code for the forces and phonopy 4.13 for the interpolation, with our own scripts for the force constants and sums", "known_error": "In our tests of r²SCAN on insulators without moments, the highest optical frequency at Γ, without any longitudinal shift, was typically 1.3% from the measured one (91 crystals) and the entropy at 298 K 1.2% (62), with nine in ten within about 6 and 4%, but one soft polar mode was 30% too low."}, "notes": ["The force constants are from frozen waves at 4 distinct wavevectors, on a superlattice that is at least 11 Å across.", "The LO–TO splitting is from Born charges and ε∞ found by perturbation theory with r²SCAN.", "The optical frequencies at Γ are without the shift of the longitudinal modes.", "The sums over the modes are given whether or not the crystal survives to each temperature, and leave out anharmonicity and thermal expansion.", "An instability between the calculated wavevectors could be missed, as could a weak one to a uniform strain.", "The Debye temperature is that of a Debye spectrum with the same mean frequency, and can lie far from the usual one, which rests on the sound waves.", "The dispersion's lines are in the reciprocal axes of the conventional cell, and run from Γ up to the wave that doubles the primitive cell. A point with * is interpolated, which is least sure for the lowest branches, and can make a real mode imaginary. At ζ = 0 the longitudinal modes have their shift for that direction."], "caution": "The crystal's structure or ground state is in some doubt; see the notes after the results.", "structure": {"cell": {"a": 5.879, "c": 11.448}, "sites": [["Cs", "4f", "1/3", "2/3", 0.5843], ["K", "2b", 0, 0, 0.25], ["As", "2c", "1/3", "2/3", 0.25]], "relaxed_in": "r²SCAN+rVV10", "starting_structure": "a calculated one, made by putting other elements into a structure from the Materials Project or the Crystallography Open Database and relaxing it with the learned potential PET-OMat"}, "values": {"has_imaginary_modes": false, "highest_frequency_cm-1": 145, "optical_frequencies_at_gamma_cm-1": [38, 38, 39, 39, 50, 56, 56, 62, 69, 73, 73, 74, 75, 75, 77, 79, 104, 128, 128, 128, 128], "highest_longitudinal_frequency_at_gamma_cm-1": 145, "frequencies_at_zone_boundary_cm-1": {"A": [19, 19, 19, 19, 36, 36, 52, 52, 52, 52, 63, 63, 74, 74, 74, 74, 78, 78, 107, 107, 128, 128, 128, 128], "M": [24, 24, 33, 33, 42, 42, 52, 56, 56, 59, 65, 65, 70, 71, 71, 76, 77, 86, 106, 108, 120, 121, 128, 129], "L": [31, 31, 33, 33, 37, 37, 55, 55, 58, 58, 65, 65, 67, 67, 74, 74, 82, 82, 108, 108, 120, 120, 128, 128]}, "dispersion_cm-1": {"(ζ, 0, 0)": {"ζ = 0": [0, 0, 0, 38, 38, 39, 39, 50, 56, 56, 62, 69, 73, 73, 74, 75, 77, 79, 84, 104, 128, 128, 128, 145], "ζ = 1/8*": [11, 11, 21, 32, 37, 41, 45, 51, 53, 56, 66, 70, 71, 73, 74, 75, 77, 77, 86, 100, 128, 128, 129, 143], "ζ = 1/4*": [20, 21, 26, 35, 38, 47, 47, 51, 52, 58, 67, 70, 71, 73, 74, 75, 76, 83, 91, 93, 128, 128, 129, 138], "ζ = 3/8*": [22, 27, 30, 33, 42, 42, 52, 53, 54, 59, 64, 69, 70, 71, 73, 77, 77, 86, 97, 99, 124, 128, 129, 130], "ζ = 1/2": [24, 24, 33, 33, 42, 42, 52, 56, 56, 59, 65, 65, 70, 71, 71, 76, 77, 86, 106, 108, 120, 121, 128, 129]}, "(ζ, ζ, 0)": {"ζ = 0": [0, 0, 0, 38, 38, 39, 39, 50, 56, 56, 62, 69, 73, 73, 74, 75, 77, 79, 84, 104, 128, 128, 128, 145], "ζ = 1/6*": [23, 25, 26, 31, 38, 49, 50, 51, 53, 56, 67, 70, 73, 74, 75, 75, 78, 84, 90, 91, 127, 128, 128, 136], "ζ = 1/4*": [23, 27, 29, 35, 41, 45, 46, 53, 58, 63, 69, 71, 71, 73, 75, 80, 80, 86, 95, 97, 122, 125, 127, 128], "ζ = 1/3*": [19, 31, 31, 38, 41, 42, 42, 57, 57, 66, 69, 71, 71, 72, 72, 86, 86, 87, 95, 98, 120, 120, 127, 127], "ζ = 1/2": [24, 24, 33, 33, 42, 42, 52, 56, 56, 59, 65, 65, 70, 71, 71, 76, 77, 86, 106, 108, 120, 121, 128, 129]}, "(0, 0, ζ)": {"ζ = 0": [0, 0, 0, 38, 38, 39, 39, 50, 56, 56, 62, 69, 73, 73, 75, 75, 77, 79, 104, 108, 128, 128, 128, 128], "ζ = 1/8*": [5, 5, 9, 34, 34, 43, 43, 50, 56, 56, 62, 68, 73, 73, 75, 75, 77, 79, 104, 108, 128, 128, 128, 128], "ζ = 1/4*": [9, 9, 19, 29, 29, 46, 46, 48, 55, 55, 61, 67, 73, 73, 75, 75, 78, 79, 105, 108, 128, 128, 128, 128], "ζ = 3/8*": [14, 14, 24, 24, 28, 43, 49, 49, 54, 54, 62, 65, 74, 74, 74, 74, 78, 78, 106, 108, 128, 128, 128, 128], "ζ = 1/2": [19, 19, 19, 19, 36, 36, 52, 52, 52, 52, 63, 63, 74, 74, 74, 74, 78, 78, 107, 107, 128, 128, 128, 128]}}, "density_of_states": {"bin_width_cm-1": 10, "percent_of_modes": [0, 1, 9, 9, 9, 12, 12, 16, 7, 5, 2, 1, 14, 2, 0]}, "mean_frequency_cm-1": 71, "mean_frequency_by_element_cm-1": {"Cs": 52, "K": 97, "As": 84}, "debye_temperature_of_the_mean_frequency_K": 136, "widest_gap_cm-1": 11, "branch_groups": [{"branches": 20, "range_cm-1": [0, 108], "kinetic_energy_percent": {"Cs": 59, "As": 25, "K": 15}}, {"branches": 4, "range_cm-1": [119, 145], "kinetic_energy_percent": {"K": 73, "As": 23}}], "zero_point_energy_meV_per_atom": 13.2, "vibrational_free_energy_meV_per_atom": {"50 K": 10, "100 K": -1, "200 K": -40, "298 K": -91, "600 K": -293, "1000 K": -620}, "vibrational_entropy_J_per_K_mol_atoms": {"50 K": 14.4, "100 K": 28.6, "200 K": 44.9, "298 K": 54.7, "600 K": 72.1, "1000 K": 84.8}, "isochoric_heat_capacity_J_per_K_mol_atoms": {"50 K": 17.6, "100 K": 22.6, "200 K": 24.3, "298 K": 24.7, "600 K": 24.9, "1000 K": 24.9}, "isochoric_specific_heat_at_298_K_J_per_g_K": 0.26, "mean_on_site_force_constant_N_per_m": {"Cs": 24, "K": 24, "As": 34}, "rms_displacement_along_one_axis_at_298_K_Å": {"Cs": 0.191, "K": 0.202, "As": 0.156}, "rms_displacement_along_one_axis_at_0_K_Å": {"Cs": 0.054, "K": 0.074, "As": 0.056}, "rms_displacement_by_axis_at_298_K_Å": {"Cs": {"c": 0.172, "perpendicular to c": 0.2}, "K": {"c": 0.262, "perpendicular to c": 0.164}, "As": {"c": 0.167, "perpendicular to c": 0.151}}}, "ground_state": {"method": "r²SCAN+rVV10", "program": "dft", "energy_above_hull_meV_per_atom": 0, "magnetic_order": "none"}, "notes_on_the_results": {"notes": ["The zone's boundary is listed only where a wave doubles the cell. The softest mode there has 71% of its kinetic energy on Cs and 20% on As, and moves the atoms mostly perpendicular to c.", "The remaining notes are on the crystal's structure and ground state.", "In r²SCAN+rVV10, a gap as narrow as this crystal's is often half the real one, or less."]}, "run_times": {"this_property": ["r²SCAN+rVV10 single point (8 atoms, 192 k-points): 10 s on 4 vCPUs (AMD EPYC).", "r²SCAN+rVV10 single point, 16 runs: from 10 s (8 atoms, 192 k-points) to 80 s (16 atoms, 96 k-points) on 16 vCPUs, summing to 8.2 min.", "r²SCAN DFPT permittivity and Born charges with their ground state (8 atoms, 196 k-points, further k-points of its own for the field's response): 26 s on 16 vCPUs (Intel Xeon).", "phonopy, phonon spectrum and thermal properties from given force constants (8 atoms): 2 s on 4 vCPUs (AMD EPYC).", "phonopy, phonon density of states from given force constants (8 atoms): 2 s on 4 vCPUs (AMD EPYC).", "phonopy, phonon dispersion from given force constants (8 atoms): 1 s on 4 vCPUs (AMD EPYC).", "Together these used 2.3 vCPU-hours."]}}